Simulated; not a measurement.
{"formula": "ZrTiO4", "space_group": "P2/c", "property": "point defect", "of": {"defect": "N on O's site", "site": ["O", "4g", 0.2558, 0.4355, 0.9941]}, "method": {"name": "HSE06 supercell at one k-point, with the atoms held where r²SCAN left them after a search in PBEsol, and corrected for its size", "program": "VASP 6.6.1, with our DFT code for the band gap and the permittivities, and pydefect 0.10.1 for the correction"}, "notes": ["In such a compound of Ti, HSE06's gap may be too wide as well as too narrow, and the levels' depths err with it.", "The remaining notes are on the crystal's structure and ground state.", "In a wide-gap oxide of Ti, V, Nb, Ta, Mo or W, the gap in r²SCAN is typically 0 to 15% below the measured edge of absorption, by our tests."], "caution": "Some of these results are doubtful; see the notes after them.", "structure": {"cell": {"a": 4.901, "b": 5.186, "c": 5.047, "beta": 97.34}, "sites": [["Zr", "2e", 0, 0.237, 0.25], ["Ti", "2f", 0.5, 0.6948, 0.25], ["O", "4g", 0.239, 0.0776, 0.5915], ["O", "4g", 0.2558, 0.4355, 0.9941]], "relaxed_in": "r²SCAN", "starting_structure": "a calculated one from the Alexandria database"}, "values": {"host_band_gap_eV": 4.74, "stable_charges": [3, -1], "further_charges_may_be_stable": true, "transition_levels": [{"charges": "+3/-1", "above_valence_band_eV": 1.99, "below_conduction_band_eV": 2.75}]}, "ground_state": {"method": "r²SCAN", "program": "our DFT code", "energy_above_hull_meV_per_atom": 5, "magnetic_order": "none"}, "notes_on_the_results": {"notes": ["Charges from +3 to −1 were calculated, in a supercell of 96 atoms whose images lie 10.4 Å apart. There, at one mean-value k-point, away from Γ, VASP relaxed 17 defect structures with PBEsol, and then, with r²SCAN, the best at each charge that the defect held. A relaxation stops, often at its first step in the second functional, once it is predicted to gain under 4 meV more in the first or 8 meV in the second, and that gain is counted. One that runs out of steps may have up to 50 meV left. The size correction (after Kumagai and Oba) uses a static permittivity of 20 to 43 by axis. Of two sites it is on the one that is lowest at a charge of −1, by 0.36 eV in PBEsol. Its other charges were started only there, and on another site its levels may differ.", "VASP then ran HSE06 on five of the defect's structures and on the perfect cell, with the atoms held. Those are the states that were stable in r²SCAN or might become so, and the hybrid hasn't tested any other charge. The valence-band top is the perfect cell's highest level, moved by r²SCAN's step from its k-point to the true top, and the gap of 4.7 eV is HSE06's by our DFT code.", "As the Fermi level rises through the gap, the defect's charge goes from +3 to −1. (+3/−1) lies 1.99 eV above the valence-band top and 2.75 eV below the conduction-band bottom. It takes more than one electron at once (negative U), and there the charge +2 lies 0.30 eV higher, +1 lies 0.24 eV higher and 0 lies 0.49 eV higher.", "Counting from the valence-band top, the study from r²SCAN's energies, in the same gap, has (+3/−1) at 1.88 eV.", "At a charge of −1, it has 2 Ti at 1.91 to 2.00 Å and 2 Zr at 2.16 to 2.29 Å, where O had 2 Ti at 1.95 to 2.12 Å and 2 Zr at 2.17 to 2.36 Å. At a charge of +3, it has 2 O at 1.41 to 1.45 Å, 1 Ti at 2.06 Å and 1 Zr at 2.34 Å, where O had 2 Ti at 1.95 to 2.12 Å and 2 Zr at 2.17 to 2.36 Å (of which 1 Zr is now 3.43 Å away and 1 Ti is now 3.32 Å away), and lies 1.4 Å off the site.", "No charge more positive than +3 was calculated, though it may reach one, so a level may be missing. Only the nearest neighbours are listed, so longer bonds may be left out."], "on_the_method": {"known_error": "Only two deep acceptors' levels were checked, which were 0.06 and 0.13 eV deeper than measured."}}, "run_times": {"this_property": ["Our DFT code, r²SCAN single point (12 atoms, 90 k-points): 8 s on 4 vCPUs (AMD EPYC).", "Our DFT code, HSE06 single point with band energies (12 atoms, 40 k-points, bands at 6 k-points): 50 s on 16 vCPUs (AMD EPYC).", "Our DFT code, r²SCAN single point with band energies (12 atoms, 160 k-points, bands at 4 k-points): 12 s on 4 vCPUs (AMD EPYC).", "Our DFT code, r²SCAN DFPT Γ-point phonons, permittivity and Born charges with their ground state (12 atoms, 90 k-points, further k-points of its own for the field's response): 20 s on 16 vCPUs (AMD EPYC).", "pydefect, finite-size charge corrections, 22 runs: 2 to 5 s each on 4 vCPUs, summing to 69 s.", "Its runs, timed or not, include those on the perfect crystal, and the semilocal search for the defect's structures."]}}